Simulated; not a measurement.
{"formula": "Ta2RuPt6", "space_group": "C2/m", "property": "plasma frequency and Fermi velocity", "method": {"name": "r²SCAN", "program": "The DFT code and BoltzTraP2 26.3.1", "known_error": "In our tests on 28 metals, its plasma frequencies missed the measured ones by 13% in the median and were mostly too high, most of all in the magnets Fe and FeSn, at 1.7 and 2.6 times the measured."}, "notes": ["BoltzTraP2 interpolated the bands from 3416 irreducible k-points. The sums over the Fermi surface are at 300 K, without spin–orbit coupling. The plasma frequency is Drude's, unscreened. All electrons are taken to have one mean free path λ, which isn't calculated. Correlations that make electrons heavier are left out."], "values": {"plasma_frequency_eV": 3.64, "rms_fermi_velocity_1e5_m_per_s": 3.77, "resistivity_times_mean_free_path_1e-16_ohm_m2": 15.2, "lowest_plasma_frequency_eV": 3.37, "highest_plasma_frequency_eV": 3.84, "resistivity_times_mean_free_path_along_best_axis_1e-16_ohm_m2": 14.0, "resistivity_times_mean_free_path_along_worst_axis_1e-16_ohm_m2": 17.3}, "structure": {"cell": {"a": 12.034, "b": 3.886, "c": 6.279, "beta": 108.78}, "sites": [["Ta", "4i", 0.4421, 0, 0.6824], ["Ru", "2a", 0, 0, 0], ["Pt", "4i", 0.1027, 0, 0.6668], ["Pt", "4i", 0.2176, 0, 0.3374], ["Pt", "4i", 0.3359, 0, 0.9938]], "relaxed_in": "r²SCAN", "starting_structure": "a calculated one from the Alexandria database"}, "ground_state": {"method": "r²SCAN", "program": "dft", "energy_above_hull_meV_per_atom": 70, "magnetic_order": "none"}, "notes_on_the_results": {"notes": ["The plasma frequency is 3.84 eV along b, 3.70 at 2° from [10−1] and 3.37 at 25° from the normal to the ab plane, with a root mean square of 3.64. On their own k-mesh, these sums have 0.55 states per eV and atom at the Fermi level.", "The resistivity times λ is 14.0 × 10⁻¹⁶ Ω m² along b, 14.5 at 7° from [10−1] and 17.3 at 30° from [101], with a harmonic mean of 15.2."]}, "run_times": {"this_property": ["r²SCAN single point with band energies, 9 runs (9 atoms, 360 k-points): from 11 s (bands at 153 k-points) to 27 s (bands at 1,171 k-points) on 16 vCPUs (AMD EPYC), summing to 2.3 min.", "BoltzTraP2, band interpolation and Boltzmann transport, 3 runs (9 atoms, 6 bands): from 3 s (153 irreducible k-points) to 7 s (1,171 irreducible k-points) on 4 vCPUs (Intel Xeon), summing to 14 s.", "BoltzTraP2, band interpolation and Boltzmann transport (9 atoms, 6 bands, 3,416 irreducible k-points): 35 s on 32 vCPUs (AMD EPYC).", "Together these used 57 vCPU-minutes."]}}